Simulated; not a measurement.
{"subject": "a clean grain boundary", "material": "MgO (rock salt)", "boundary": "Σ83 (735)[11-2] symmetric tilt boundary", "method": "Plane-wave PAW DFT in our DFT code, at 0 K, without vibrations or spin–orbit coupling. The cell is a periodic bicrystal of 130 atoms, with two equivalent boundaries about 16 Å apart. r²SCAN relaxed its atoms (to 0.01 eV/Å, from a shaken start in place of the program's test for saddles) and its third vector, with the other two held at r²SCAN's bulk lattice. The boundary's energy is the bicrystal's excess over the perfect crystal, on the same k-points in the plane. The work of separation is the energy to part one boundary into two faces in 2 times its repeat (as those in its own had no gap), so it has no plastic work and no larger reconstruction. The faces are as the cut leaves them, and may keep part of the boundary. r²SCAN relaxed the faces on a coarser mesh, and their energy is on one as fine as the bicrystal's. The values in HSE06 and PBEsol are single points on r²SCAN's structures, scaled evenly to each method's own bulk volume. The bicrystal's mesh has 11 k-points (7 in HSE06), a Gaussian smearing of 0.01 eV is extrapolated to none, and the smooth cutoff's middle is 540 eV in r²SCAN, 510 eV in HSE06 and 510 eV in PBEsol. The search for lower electronic states was on for these energies.", "search": "Potentials only proposed the structures. 652 trials, many with annealing, varied the grains' slide and the boundary's number of atoms, in one coincidence cell alone, at the crystal's own composition. Most ran on the learned potential NEP89, and the learned potential PET-MAD ranked the best. The first two searches, which were independent, ended on the same energy. r²SCAN relaxed 3 candidates, and this is the lowest that ended soundly, or the simplest within 0.003 J/m² plus 0.7% of it. The cut is the weakest that the potential found among 149 flat and wavy ones, with the two weakest compared in r²SCAN.", "lab_check": "Too few measurements could be compared to pass or fail our energies of oxides' boundaries. The mean error of r²SCAN was 0.83 J/m² for 2 loosely measured polycrystals, MgO and Al₂O₃ (45% of their size). Two or three ordered boundaries stood for each.", "our_tests": "These are of samples from all our crystals. Of 62 boundaries searched again, about three times as long and from other seeds, 4 fell by 3 to 5% in energy and no other by over 1%. In 30, grains 1.7 times as thick changed the energy by 1.3% on average (at most 6.5%), and the excess volume by 0.03 Å (10% of its mean). Relaxing 13 again, with no symmetry and the program's own tolerances and test for saddles, left 12 within 0.5%, while one grain of the other transformed. On six, VASP's r²SCAN was within 3% of our DFT code's in the work of separation, and in the energy within 4%, or 0.003 J/m² for a twin of 0.02.", "doubts": ["Its work of separation is an upper bound, as a larger repeat or a further search may find a weaker cut.", "Some of these results are doubtful; see the notes after them."], "geometry": {"relation": "The upper grain is the lower one turned by 180° about the boundary's normal.", "disorientation_deg": 42.7, "lower_grain's_directions": {"x": "[11-2]", "y": "[-11 19 4]"}, "r²SCAN_lattice_constants_A": [4.204, 4.204, 4.204], "in_series": ["symmetric tilt about [11-2], at 143.8° (the tilt angle, which is 0° on (1-10))"]}, "boundary_energy_J_m2": {"r²SCAN": 2.6, "HSE06": 2.537, "PBEsol": 2.438}, "work_of_separation_J_m2": {"r²SCAN": 2.43, "HSE06": 2.2, "PBEsol": 2.28}, "agreement": "The methods agree on the sign of the boundary's energy, and span 6% of r²SCAN's value. The methods agree on the sign of the work of separation, and span 9% of r²SCAN's value.", "r²SCAN_plain_faces": {"about": "r²SCAN relaxed the perfect crystal's slab, 14 Å thick or more and in its smallest repeat, at the flat cut on this plane that the potential found weakest. Where the grains' planes differ, it's the mean of their two slabs. Those faces may be polar, and then lie far above the reconstructed ones that a real crystal would have. The work to those faces is the work of that cleaving less the boundary's energy.", "work_of_cleaving_the_perfect_crystal_J_m2": 6.56, "work_of_separation_to_those_faces_J_m2": 3.96}, "r²SCAN_form": {"about": "A bond joins unlike atoms within 2.63 Å, so any between like atoms go uncounted. An atom is disturbed if its nearest shells, of twelve or more atoms, lie, as a root mean square, over a tenth of the shortest bond from their places in either grain. A hole's radius is the distance from its middle to the nearest nucleus. Counts are for one boundary.", "excess_volume_A3_per_A2": 0.59, "repeat_in_coincidence_cells": 1, "repeat's_area_A2": 40.2, "the_boundary's_plane_is": "no mirror or glide plane", "disturbed_atoms_per_nm2": 64.6, "net_bonds_missing_per_nm2": 19.9, "bonds_cut_in_separation_per_nm2": 28.6, "shortest_distances_A": {"bicrystal": {"Mg–Mg": 2.68, "Mg–O": 1.94, "O–O": 2.53}, "bulk": {"Mg–Mg": 2.97, "Mg–O": 2.1, "O–O": 2.97}}, "roomiest_hole's_radius_A": {"bicrystal": 2.16, "bulk": 1.82}}, "r²SCAN_sites": {"about": "The 12 most disturbed of the boundary's unlike sites, and then the bulk's.", "columns": ["element", "height_over_the_boundary_A", "in_each_repeat", "bonds", "shortest_bond_A", "mean_bond_A", "voronoi_volume_A3", "bader_charge_e"], "rows": [["Mg", -0.12, 1, 5, 1.95, 2.12, 11.5, 1.73], ["Mg", -0.38, 1, 5, 1.97, 2.01, 9.6, 1.72], ["Mg", 0.97, 1, 4, 1.94, 1.97, 11.3, 1.71], ["O", -0.47, 1, 5, 1.96, 2.05, 10.4, -1.73], ["O", 0.87, 1, 5, 1.94, 1.98, 9.3, -1.72], ["O", 1.07, 1, 5, 1.95, 2.02, 10.3, -1.73], ["O", -0.75, 1, 5, 1.98, 2.18, 12.0, -1.73], ["Mg", 1.06, 1, 6, 1.98, 2.17, 10.3, 1.75], ["Mg", -1.25, 1, 4, 1.96, 2.02, 12.8, 1.73], ["O", 1.3, 1, 5, 1.94, 2.13, 11.4, -1.73], ["O", -1.62, 1, 5, 1.94, 2.01, 9.6, -1.72], ["Mg", -1.76, 1, 5, 1.98, 2.04, 10.4, 1.72], ["Mg", "bulk", null, 6, 2.1, 2.1, 9.3, 1.74], ["O", "bulk", null, 6, 2.1, 2.1, 9.3, -1.74]]}, "band_edges_eV": {"about": "The bicrystal's levels are of its sampled k-points alone, which can miss their extremes by tenths of an eV, and a level within about 0.05 eV of an edge can't be told from it. The grains' edges are the perfect crystal's, aligned by the potentials at the atoms in their middles, and where the grains differ, the edge nearer to midgap is taken, and their offset alone narrows the cell's gap. A level beyond its edge, or a gap wider than the crystal's, comes from that sampling or the thin grains, and means only that no level was found in the gap there.", "r²SCAN": {"gap": 3.5, "the_perfect_crystal's_gap": 5.69, "highest_filled_level_over_the_valence_edge": 0.4, "lowest_empty_level_over_the_conduction_edge": -1.46, "upper_grain's_edges_over_the_lower's": 0.33}, "HSE06": {"gap": 4.47, "the_perfect_crystal's_gap": 6.55, "highest_filled_level_over_the_valence_edge": 0.31, "lowest_empty_level_over_the_conduction_edge": -1.44, "upper_grain's_edges_over_the_lower's": 0.34}, "PBEsol": {"gap": 2.81, "the_perfect_crystal's_gap": 4.62, "highest_filled_level_over_the_valence_edge": 0.37, "lowest_empty_level_over_the_conduction_edge": -1.14, "upper_grain's_edges_over_the_lower's": 0.3}}, "r²SCAN_other_forms": [{"repeat_in_coincidence_cells": 1, "boundary_energy_J_m2": 2.813, "excess_volume_A3_per_A2": 0.66}, {"repeat_in_coincidence_cells": 1, "boundary_energy_J_m2": 2.925, "excess_volume_A3_per_A2": 0.68}], "r²SCAN_structure": {"about": "The relaxed bicrystal, in Cartesian Å. One boundary lies at z = 15.59, and the other at about 0.", "cell": [[5.149, 0.0, 0.0], [-0.858, 7.818, 0.0], [-2.326, -1.482, 31.179]], "atoms": ["Mg 4.37 6.28 0.42", "Mg 1.70 7.24 0.68", "O 0.72 2.63 0.77", "O 3.27 1.23 1.05", "Mg 1.57 4.22 1.55", "O 0.03 7.33 1.92", "O 2.54 5.96 2.06", "Mg 4.30 2.66 2.06", "Mg 1.64 1.38 2.30", "O -0.02 4.49 2.69", "Mg 4.33 -0.12 2.89", "O 2.56 3.16 3.04", "Mg 0.83 6.31 3.36", "O -0.01 1.69 3.57", "Mg 3.44 4.92 3.73", "O 2.61 0.30 4.01", "Mg 0.85 3.50 4.28", "O -0.88 6.68 4.52", "Mg 3.42 2.07 4.73", "O 1.72 5.28 4.93", "Mg 0.87 0.66 5.17", "O 4.28 3.85 5.41", "Mg 2.58 7.07 5.64", "O 1.72 2.45 5.86", "Mg -0.01 5.65 6.10", "O 4.29 1.04 6.34", "Mg 2.58 4.24 6.56", "O 0.86 7.44 6.79", "Mg 0.00 2.82 7.02", "O 3.43 6.03 7.26", "Mg 2.58 1.41 7.49", "O 0.86 4.61 7.71", "Mg 0.00 0.00 7.95", "O 3.43 3.20 8.18", "Mg 1.71 6.40 8.40", "O 0.86 1.79 8.63", "Mg -0.86 4.99 8.87", "O 3.43 0.38 9.10", "Mg 1.71 3.57 9.34", "O 0.00 6.78 9.55", "Mg -0.85 2.17 9.79", "O 2.57 5.37 10.03", "Mg 1.71 0.75 10.25", "O 0.01 3.96 10.48", "Mg 3.42 7.16 10.72", "O 2.57 2.54 10.96", "Mg 0.87 5.75 11.16", "O 0.02 1.14 11.37", "Mg 3.44 4.32 11.61", "O 2.54 -0.30 11.88", "Mg 0.85 2.90 12.16", "O -0.85 6.13 12.32", "Mg 3.46 1.51 12.53", "O 1.73 4.66 12.85", "Mg 0.82 0.12 13.00", "O -0.83 3.33 13.20", "Mg 2.65 6.43 13.59", "Mg -0.01 5.16 13.83", "O 1.76 1.86 13.84", "O -0.88 0.49 13.97", "Mg 2.72 3.59 14.34", "O 1.02 6.59 14.84", "O -1.58 5.18 15.12", "Mg 2.59 0.58 15.21", "Mg -0.08 1.54 15.47", "O -1.13 0.07 16.45", "Mg -0.36 4.63 16.56", "Mg 2.40 6.07 16.65", "O 1.45 1.31 16.66", "O -1.00 2.83 16.89", "O 1.40 4.44 17.45", "Mg 0.52 -0.26 17.48", "Mg 3.14 1.15 17.82", "O -1.15 5.72 18.00", "Mg 0.62 2.54 18.14", "O 2.23 -0.67 18.51", "Mg 3.10 3.96 18.64", "O -0.30 0.78 19.01", "Mg 0.57 5.38 19.16", "O 2.29 2.21 19.35", "Mg -2.05 6.79 19.62", "O -0.30 3.59 19.79", "Mg 1.41 0.39 20.11", "O 2.27 4.99 20.29", "Mg -1.14 1.82 20.54", "O -0.32 6.41 20.78", "Mg 1.41 3.22 20.98", "O 3.12 0.02 21.24", "Mg -1.16 4.62 21.44", "O 0.56 1.44 21.70", "Mg 1.41 6.04 21.93", "O -2.02 2.84 22.14", "Mg -0.31 -0.37 22.38", "O 0.55 4.25 22.60", "Mg 2.27 1.05 22.85", "O -2.03 5.66 23.07", "Mg -0.30 2.46 23.31", "O 1.41 -0.74 23.54", "Mg 2.27 3.87 23.76", "O -1.16 0.68 24.00", "Mg -0.31 5.28 24.22", "O 1.41 2.09 24.47", "Mg 3.13 -1.12 24.69", "O -1.17 3.50 24.93", "Mg 0.56 0.30 25.14", "O 1.40 4.90 25.37", "Mg -2.02 1.71 25.63", "O -1.16 6.32 25.83", "Mg 0.55 3.12 26.09", "O 2.28 -0.07 26.29", "Mg -2.04 4.52 26.53", "O -0.31 1.34 26.78", "Mg 0.56 5.95 26.96", "O 2.26 2.75 27.28", "Mg -1.13 -0.45 27.45", "O -0.32 4.13 27.72", "Mg 1.39 0.96 27.91", "O 2.26 5.56 28.06", "Mg -1.13 2.38 28.43", "O 0.59 -0.81 28.56", "Mg 1.34 3.80 28.93", "O -2.04 0.62 29.07", "Mg -1.18 5.19 29.26", "Mg 2.30 -1.22 29.59", "O 0.56 1.90 29.62", "O -2.19 3.51 30.18", "O 0.51 5.02 30.41", "Mg -0.43 0.27 30.42", "Mg 2.32 1.70 30.51", "O -2.06 6.27 30.62"]}, "notes_on_the_results": {"doubts": ["Its faces are lower in a repeat twice as long, in which polar ones can be neutral, and the work is to those. "]}, "run_times": ["search for the boundary's low forms, on the learned potential NEP89 (in LAMMPS) and the learned potential PET-MAD, 2 runs: 584 to 603 s each on 16 vCPUs (AMD EPYC).", "r²SCAN relaxation of the bulk, in our DFT code (2 atoms): 5 s on 16 vCPUs (AMD EPYC).", "r²SCAN relaxation of one form of the boundary, with single points of it and of the perfect crystal, in our DFT code, 3 runs (128 to 130 atoms): 90 to 202 s each on 16 vCPUs (AMD EPYC, Intel Xeon).", "r²SCAN single points of the bicrystal and the perfect crystal, in our DFT code (130 atoms): 349 s on 16 vCPUs (Intel Xeon).", "search for the weakest cut, on the learned potential PET-MAD, 2 runs (130 to 260 atoms): 109 to 390 s each on 16 vCPUs (AMD EPYC).", "r²SCAN relaxation and single point of the cleaved cell, in our DFT code (130 atoms): 5,312 s on 16 vCPUs (Intel Xeon).", "r²SCAN relaxation and single point of the cleaved cell, in our DFT code, 3 runs (62 to 260 atoms): 26 to 46 s each on one H100.", "HSE06 relaxation of the bulk, in our DFT code (2 atoms): 25 s on 16 vCPUs (AMD EPYC).", "HSE06 single points of the bicrystal and the perfect crystal, in our DFT code (130 atoms): 60 s on one H100.", "HSE06 single point of the cleaved cell, in our DFT code (260 atoms): 108 s on one H100.", "PBEsol relaxation of the bulk, in our DFT code (2 atoms): 5 s on 16 vCPUs (AMD EPYC).", "PBEsol single points of the bicrystal and the perfect crystal, in our DFT code (130 atoms): 16 s on one H100.", "PBEsol single point of the cleaved cell, in our DFT code (260 atoms): 20 s on one H100.", "r²SCAN single points of the bicrystal and the perfect crystal, in our DFT code, 2 runs (128 to 130 atoms): 12 to 16 s each on one H100.", "search for the perfect crystal's weakest flat cut, on the learned potential PET-MAD (62 atoms): 37 s on 8 vCPUs (AMD EPYC)."]}